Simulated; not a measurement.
{"formula": "LaY5In3", "space_group": "P6_3/mcm", "property": "Bader charges", "method": {"name": "r²SCAN, with Bader's analysis of the density", "program": "our DFT code", "known_error": "In our tests on over 100 crystals, our DFT code's and VASP's mean charges of an element differed by 0.01 e in the median, and by about 0.3 e at most, in perchlorates, where our DFT code's match a calculation with all the electrons."}, "notes": ["Sites are numbered by element in the order of the structure's list, and are given only where an element's atoms differ by 0.05 e or more.", "A Bader charge is not an oxidation state: in a salt it's usually smaller, and in an alloy it also counts how the atoms share the space.", "Our own script averages the atoms' charges, and gives any maximum of the density on a bond between two like atoms of a non-metal or metalloid to those atoms.", "Electrons between the atoms, as in an electride, count as an atom's unless the density has a maximum there.", "The remaining notes are on the crystal's structure and ground state.", "r²SCAN can give a metal moments that are too large, or that the real one lacks, and can choose the wrong order."], "structure": {"cell": {"a": 9.406, "c": 6.822}, "sites": [["La", "2b", 0, 0, 0], ["Y", "4d", "1/3", "2/3", 0], ["Y", "6g", 0.3278, 0, 0.25], ["In", "6g", 0.6564, 0, 0.25]], "relaxed_in": "r²SCAN", "starting_structure": "a calculated one from the Alexandria database"}, "values": {"mean_charges_e": {"La": 0.63, "Y": 1.26, "In": -2.31}, "charges_of_unlike_sites_e": {"Y1": 1.19, "Y2": 1.3}, "mean_basin_volumes_Å3": {"La": 28.5, "Y": 20.5, "In": 43.4}}, "ground_state": {"method": "r²SCAN", "program": "our DFT code", "energy_above_hull_meV_per_atom": 10, "magnetic_order": "ferromagnetic"}, "run_times": {"this_property": ["Our DFT code, r²SCAN single point with Bader charges (18 atoms, 216 k-points, spin-polarised): 1.9 min on 16 vCPUs (Intel Xeon)."]}}